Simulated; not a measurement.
{"layers_of": "Ru", "formula": "Ru", "series": "Only the coverage changes.", "face": "Ru(10-15)", "about": "Part of a network of reactions for the thermal atomic layer deposition of Ru on itself. The slab was cut from the crystal at rev-vdW-DF2's lattice (a = 2.711, c = 4.276 Å), and is 7.2 Å thick, with its lowest 50% of atoms held. It has narrow (0001) terraces, between steps of both close-packed sorts. In rev-vdW-DF2's tests of this slab with Cl, CO and an adatom, a finer k-mesh than the energies' moved an energy of adsorption by up to 0.01 eV (0.6%), a wider cell (where the site was the same) by 0.01 eV (0.6%), and more held layers by 0.13 eV (7.0%), where the percentages are of those energies' mean size.", "method": "Plane-wave PAW DFT in our DFT code. rev-vdW-DF2 made the structures and vibrations, from starts that learned potentials proposed, and r²SCAN+rVV10, optB88-vdW and RPBE are single points on those structures. optB88-vdW is close kin to rev-vdW-DF2, so their agreement shows little. RPBE has no dispersion, so it binds large fragments too weakly, to the slab and to each other. A star marks what is adsorbed. Energies are electronic, with no zero-point energy unless they say so. PET-MAD ran with D3 dispersion. The slab is Ru80, with its lowest 40 atoms held, in a cell of 1.35 nm² by 22.5 Å, with a dipole correction. Its k-mesh is 2×2 shifted for structures and 3×3 for energies, which are extrapolated from a Gaussian smearing of 0.2 eV. Each energy had a search for lower electronic states. rev-vdW-DF2's also tested for a magnet, and the other methods have spin only where it found one. Each layer is the lowest that was found with every copy whole and touching the slab, and with no atom of the slab over about 1.8 Å from its site. It has to repeat with the cell, so an order that doesn't fit is missed. Copies may not come within bonding distance, of about 1.25 single bonds, except by metal, Si or B atoms, or as bare P. Nothing here tests a layer against breaking up, or against a compound of the film.", "known_errors": ["Against 9 binding energies of H, O and small molecules on Ru, Rh and Ir, derived from measurements, the mean absolute error was 0.33 eV (29% of the mean size) in rev-vdW-DF2, 0.49 (43%) in r²SCAN+rVV10, 0.33 (29%) in optB88-vdW and 0.29 (25%) in RPBE. In rev-vdW-DF2, all of them were too strong. RPBE's error is mostly that of NH₃ and two alkanes, which it binds too weakly or not at all. In rev-vdW-DF2, 7 differences between them of over 0.2 eV (0.61 on average) were 25% off, and 100% had the right sign. So rev-vdW-DF2 missed our pass mark (0.2 eV and 25%, with differences under 50% off and 85% right in sign). Trends between faces are barely tested. No measured case had a halogen, a precursor or a large ligand, or was on Mo or a compound.", "Against the 7 densest layers seen in vacuum on Ru and Rh, the mean absolute error was 0.10 of a layer (17% of the mean size) in rev-vdW-DF2, 0.14 (23%) in r²SCAN+rVV10, 0.10 (17%) in optB88-vdW and 0.08 (14%) in RPBE. Ours end where one more molecule binds by under 30 kT, partly at assumed temperatures, and Cl's and Br's were 56% and 31% too dense in rev-vdW-DF2, though slow sticking may limit the measured ones. Against 2 measured falls of binding with coverage on Ru, the mean absolute error was 0.18 eV (41% of the mean size) in rev-vdW-DF2, 0.15 (34%) in r²SCAN+rVV10, 0.18 (40%) in optB88-vdW and 0.07 (16%) in RPBE. So rev-vdW-DF2 met our pass mark (20% in the layers, and 0.2 eV and 50% in the falls). No measured case was of a large ligand, or on Mo or a compound.", "For 42 random fragments and faces, a search twice as long from another seed differed by 0.010 eV a copy on average over 216 counts (4% of their mean change with coverage), and 0.24 at worst, where no atom of the slab had moved by over 0.8 Å. Where one had, it was 0.037 eV a copy on average over 69 counts (11% of their mean change with coverage), and 0.23 at worst.", "In 54 random cases with no spin in the narrower cells, VASP's r²SCAN+rVV10 gave the changes in a copy's mean energy with coverage within 0.011 eV of this program's on average (2.4% of their mean size), and 0.05 eV at worst."], "search": "At each count the learned potential PET-MAD began 64 to 80 relaxations, of ordered and random arrangements and of changes to the lowest. Another learned potential also ranked the lowest, with short anneals. DFT relaxed up to 4 of each count, and a lower one may exist.", "reaction": "Ru(solid) → Ru*", "how_to_read": "A further copy's energy is the mean for those added since the row before. Structures have z from the clean slab's highest atom. Only the last listed copy vibrates, with everything else still, and it needn't be a typical one.", "clean_face_in_rev-vdW-DF2": {"sides_Å": [[12.57, 0.0], [-1.17, 10.78]], "repeats_of_its_smallest_cell": 4, "work_function_eV": 4.87, "highest_atoms_Å": "Ru 11.09 9.38 -2.29; Ru 11.38 6.69 -2.30; Ru 11.67 3.99 -2.30; Ru 11.97 1.30 -2.30; Ru 3.05 8.51 -1.58; Ru 3.34 5.82 -1.58; Ru 3.63 3.12 -1.58; Ru 3.93 0.43 -1.58; Ru 9.04 7.80 -1.49; Ru 9.34 5.10 -1.49; Ru 9.63 2.41 -1.49; Ru 8.75 10.49 -1.49; Ru 0.99 6.92 -0.91; Ru 1.29 4.23 -0.91; Ru 1.58 1.53 -0.91; Ru 0.70 9.62 -0.91; Ru 6.67 8.90 -0.76; Ru 6.97 6.21 -0.76; Ru 7.26 3.52 -0.76; Ru 7.55 0.82 -0.76; Ru 11.30 8.04 -0.15; Ru 11.60 5.35 -0.15; Ru 11.89 2.65 -0.15; Ru 11.01 10.74 -0.15; Ru 4.74 7.33 0.00; Ru 5.03 4.64 0.00; Ru 5.32 1.94 0.00; Ru 4.44 10.03 0.00"}, "layers": [{"copies": 1, "per_nm²": 0.7, "each_further_copy_eV": {"rev-vdW-DF2": 0.42, "r²SCAN+rVV10": 0.42, "optB88-vdW": 0.39, "RPBE": 0.36, "range": "0.06 eV, 15% of their mean size (0.03 eV without RPBE)", "signs": "agree"}, "in_rev-vdW-DF2": {"copies_by_their_bonds": {"Ru to 5 Ru": 1}, "bonds_to_the_slab_Å": {"Ru–Ru": "2.48 to 2.65"}, "mean_bader_charge_e": -0.06, "work_function_eV": 4.81, "largest_move_of_a_slab_atom_Å": 0.08, "the_last_copy's_wavenumbers_cm-1": "119 125 194", "structure_Å": "Ru 9.88 1.07 0.55"}}, {"copies": 4, "per_nm²": 3.0, "each_further_copy_eV": {"rev-vdW-DF2": -0.05, "r²SCAN+rVV10": -0.02, "optB88-vdW": -0.04, "RPBE": -0.05, "range": "0.03 eV, of values near zero (0.03 eV without RPBE)", "signs": "too near zero to tell"}, "mean_of_all_copies_eV": {"rev-vdW-DF2": 0.07, "r²SCAN+rVV10": 0.09, "optB88-vdW": 0.06, "RPBE": 0.05}, "in_rev-vdW-DF2": {"copies_by_their_bonds": {"Ru to 5 Ru": 4}, "bonds_to_the_slab_Å": {"Ru–Ru": "2.54 to 2.65"}, "to_the_nearest_other_copy_Å": "2.71", "contacts_of_bonding_length_between_copies": {"Ru–Ru": 4}, "mean_bader_charge_e": -0.08, "work_function_eV": 4.89, "largest_move_of_a_slab_atom_Å": 0.11, "the_last_copy's_wavenumbers_cm-1": "121 152 193", "structure_Å": "Ru 9.84 1.07 0.64; Ru 8.96 9.15 0.64; Ru 9.55 3.76 0.64; Ru 9.26 6.46 0.64"}}, {"copies": 8, "per_nm²": 5.9, "each_further_copy_eV": {"rev-vdW-DF2": 0.01, "r²SCAN+rVV10": 0.03, "optB88-vdW": 0.02, "RPBE": 0.02, "range": "0.02 eV, of values near zero (0.02 eV without RPBE)", "signs": "too near zero to tell"}, "mean_of_all_copies_eV": {"rev-vdW-DF2": 0.04, "r²SCAN+rVV10": 0.06, "optB88-vdW": 0.04, "RPBE": 0.03}, "in_rev-vdW-DF2": {"copies_by_their_bonds": {"Ru to 5 Ru": 8}, "bonds_to_the_slab_Å": {"Ru–Ru": "2.51 to 2.63"}, "to_the_nearest_other_copy_Å": "2.71", "contacts_of_bonding_length_between_copies": {"Ru–Ru": 8}, "mean_bader_charge_e": -0.07, "work_function_eV": 4.86, "largest_move_of_a_slab_atom_Å": 0.13, "the_last_copy's_wavenumbers_cm-1": "141 145 199", "structure_Å": "Ru 9.84 1.07 0.66; Ru 8.96 9.15 0.66; Ru 9.54 3.76 0.66; Ru 9.25 6.46 0.66; Ru 3.28 0.36 0.81; Ru 2.40 8.44 0.81; Ru 2.99 3.05 0.81; Ru 2.70 5.74 0.81"}}, {"copies": 12, "per_nm²": 8.9, "each_further_copy_eV": {"rev-vdW-DF2": 0.0, "r²SCAN+rVV10": -0.01, "optB88-vdW": 0.0, "RPBE": -0.01, "range": "0.01 eV, of values near zero (0.01 eV without RPBE)", "signs": "too near zero to tell"}, "mean_of_all_copies_eV": {"rev-vdW-DF2": 0.03, "r²SCAN+rVV10": 0.04, "optB88-vdW": 0.02, "RPBE": 0.02}, "in_rev-vdW-DF2": {"copies_by_their_bonds": {"Ru to 5 Ru": 8, "Ru to 3 Ru": 4}, "bonds_to_the_slab_Å": {"Ru–Ru": "2.51 to 2.73"}, "to_the_nearest_other_copy_Å": "2.60 to 2.71", "contacts_of_bonding_length_between_copies": {"Ru–Ru": 20}, "mean_bader_charge_e": -0.05, "work_function_eV": 4.86, "largest_move_of_a_slab_atom_Å": 0.16, "the_last_copy_is_bonded": "Ru to 5 Ru", "the_last_copy's_wavenumbers_cm-1": "142 148 198", "structure_Å": "Ru 7.23 4.88 1.46; Ru 7.52 2.18 1.46; Ru 6.65 10.27 1.46; Ru 6.94 7.57 1.46; Ru 9.17 6.45 0.71; Ru 9.46 3.75 0.71; Ru 9.75 1.06 0.71; Ru 8.88 9.14 0.71; Ru 2.39 8.44 0.81; Ru 3.27 0.36 0.81; Ru 2.97 3.05 0.81; Ru 2.68 5.75 0.81"}}, {"copies": 16, "per_nm²": 11.8, "each_further_copy_eV": {"rev-vdW-DF2": 0.15, "r²SCAN+rVV10": 0.18, "optB88-vdW": 0.15, "RPBE": 0.11, "range": "0.07 eV, 47% of their mean size (0.03 eV without RPBE)", "signs": "agree"}, "mean_of_all_copies_eV": {"rev-vdW-DF2": 0.06, "r²SCAN+rVV10": 0.07, "optB88-vdW": 0.06, "RPBE": 0.04}, "in_rev-vdW-DF2": {"copies_by_their_bonds": {"Ru to 5 Ru": 8, "Ru to 1 Ru": 4, "Ru to 3 Ru": 4}, "bonds_to_the_slab_Å": {"Ru–Ru": "2.48 to 2.70"}, "to_the_nearest_other_copy_Å": "2.60 to 2.70", "contacts_of_bonding_length_between_copies": {"Ru–Ru": 40}, "mean_bader_charge_e": -0.04, "work_function_eV": 5.0, "largest_move_of_a_slab_atom_Å": 0.15, "the_last_copy_is_bonded": "Ru to 5 Ru", "the_last_copy's_wavenumbers_cm-1": "169 172 178", "structure_Å": "Ru 11.19 2.58 2.38; Ru 9.55 3.76 0.75; Ru 8.97 9.15 0.75; Ru 0.86 1.46 1.64; Ru 10.90 5.27 2.38; Ru 10.61 7.97 2.38; Ru 0.57 4.15 1.64; Ru -0.02 9.54 1.64; Ru 9.26 6.46 0.75; Ru 2.91 3.04 0.86; Ru 3.20 0.35 0.86; Ru 0.28 6.85 1.64; Ru 2.62 5.74 0.86; Ru 2.33 8.43 0.86; Ru 11.49 -0.12 2.39; Ru 9.84 1.07 0.75"}}, {"copies": 20, "per_nm²": 14.8, "each_further_copy_eV": {"rev-vdW-DF2": 0.11, "r²SCAN+rVV10": 0.11, "optB88-vdW": 0.09, "RPBE": 0.11, "range": "0.02 eV, 19% of their mean size (0.02 eV without RPBE)", "signs": "agree"}, "mean_of_all_copies_eV": {"rev-vdW-DF2": 0.07, "r²SCAN+rVV10": 0.08, "optB88-vdW": 0.06, "RPBE": 0.06}, "in_rev-vdW-DF2": {"copies_by_their_bonds": {"Ru to 5 Ru": 8, "Ru to 3 Ru": 7, "Ru to 1 Ru": 4, "Ru to 2 Ru": 1}, "bonds_to_the_slab_Å": {"Ru–Ru": "2.47 to 2.77"}, "to_the_nearest_other_copy_Å": "2.57 to 2.71", "contacts_of_bonding_length_between_copies": {"Ru–Ru": 51}, "mean_bader_charge_e": -0.04, "work_function_eV": 4.79, "largest_move_of_a_slab_atom_Å": 0.2, "the_last_copy_is_bonded": "Ru to 3 Ru", "the_last_copy's_wavenumbers_cm-1": "119 136 188", "structure_Å": "Ru 2.60 5.74 0.88; Ru 5.21 3.29 2.20; Ru 7.18 4.79 1.48; Ru 2.92 3.04 0.93; Ru 2.34 8.44 0.86; Ru 7.46 2.20 1.47; Ru 0.54 4.14 1.65; Ru 0.25 6.85 1.66; Ru 9.20 6.45 0.79; Ru 9.47 3.76 0.83; Ru 8.89 9.15 0.79; Ru 0.84 1.47 1.65; Ru 3.20 0.34 0.87; Ru -0.04 9.53 1.66; Ru 10.57 7.97 2.37; Ru 10.88 5.27 2.40; Ru 9.77 1.06 0.83; Ru 11.18 2.58 2.39; Ru 10.29 10.66 2.40; Ru 6.65 10.30 1.47"}}, {"copies": 24, "per_nm²": 17.7, "each_further_copy_eV": {"rev-vdW-DF2": -0.18, "r²SCAN+rVV10": -0.18, "optB88-vdW": -0.17, "RPBE": -0.14, "range": "0.04 eV, 24% of their mean size (0.01 eV without RPBE)", "signs": "agree"}, "mean_of_all_copies_eV": {"rev-vdW-DF2": 0.03, "r²SCAN+rVV10": 0.04, "optB88-vdW": 0.02, "RPBE": 0.02}, "in_rev-vdW-DF2": {"copies_by_their_bonds": {"Ru to 3 Ru": 8, "Ru to 5 Ru": 8, "Ru to 2 Ru": 4, "Ru to 1 Ru": 4}, "bonds_to_the_slab_Å": {"Ru–Ru": "2.52 to 2.76"}, "to_the_nearest_other_copy_Å": "2.59 to 2.63", "contacts_of_bonding_length_between_copies": {"Ru–Ru": 68}, "mean_bader_charge_e": -0.04, "work_function_eV": 4.84, "largest_move_of_a_slab_atom_Å": 0.14, "the_last_copy_is_bonded": "Ru to 5 Ru", "the_last_copy's_wavenumbers_cm-1": "137 167 177", "structure_Å": "Ru 0.54 4.15 1.65; Ru 0.84 1.46 1.65; Ru 2.62 5.74 0.94; Ru 3.20 0.35 0.94; Ru 4.88 5.98 2.27; Ru 5.46 0.59 2.27; Ru 11.17 2.58 2.41; Ru 7.42 2.17 1.53; Ru 7.12 4.86 1.53; Ru 0.25 6.84 1.65; Ru -0.04 9.54 1.65; Ru 10.88 5.27 2.41; Ru 10.30 10.66 2.41; Ru 2.33 8.43 0.94; Ru 6.83 7.56 1.53; Ru 6.54 10.25 1.53; Ru 4.58 8.68 2.27; Ru 9.77 1.06 0.84; Ru 9.48 3.76 0.84; Ru 10.59 7.97 2.41; Ru 8.89 9.15 0.84; Ru 9.19 6.45 0.84; Ru 5.17 3.29 2.27; Ru 2.91 3.04 0.94"}}], "denser_layers": "With 25 copies PET-MAD's relaxations left no such layer: a copy rose out of contact with the slab (32 starts). DFT didn't try that count. So the last row is where the search ended, and a real layer may saturate before or after it.", "unevenness": "In rev-vdW-DF2 these counts lie above patches of a thinner and a denser layer: 4 (0.18 eV a cell), 16 (0.51 eV a cell), 20 (0.84 eV a cell). Either the copies gather into islands, or the cell or the search missed a lower arrangement.", "whether_the_methods_agree_on_further_copies": {"margin_eV": 0.05, "on_each_member's_sign": {"agree": 4, "disagree": 0, "too_close_to_tell": 3}, "on_each_pair's_order": {"agree": 17, "disagree": 0, "too_close_to_tell": 4}}, "run_times": ["a search for a fragment's layers with the learned potential PET-MAD (108 atoms): 1,821 s on 16 vCPUs (AMD EPYC).", "anneals by molecular dynamics, and relaxations with a learned potential, and not DFT, 7 runs (81 to 104 atoms): 59 to 126 s each on one shared H100.", "relaxations with a learned potential, and not DFT, 7 runs (81 to 104 atoms): 1 s each on one shared H100.", "rev-vdW-DF2 relaxation of a slab in our DFT code, 19 runs (80 to 104 atoms): 45 to 300 s each on 16 vCPUs (AMD EPYC).", "rev-vdW-DF2 single point on a slab in our DFT code, with a search for lower electronic states, 9 runs (80 to 104 atoms): 29 to 1,799 s each on 16 vCPUs (AMD EPYC, Intel Xeon).", "r²SCAN+rVV10 single point on a slab in our DFT code, with a search for lower electronic states, 8 runs (80 to 104 atoms): 156 to 591 s each on 16 vCPUs (AMD EPYC).", "optB88-vdW single point on a slab in our DFT code, with a search for lower electronic states, 8 runs (80 to 104 atoms): 54 to 136 s each on 16 vCPUs (AMD EPYC).", "RPBE single point on a slab in our DFT code, with a search for lower electronic states, 8 runs (80 to 104 atoms): 37 to 87 s each on 16 vCPUs (AMD EPYC).", "rev-vdW-DF2 force constants of an adsorbate by finite differences in our DFT code, 7 runs (81 to 104 atoms): 114 to 223 s each on 16 vCPUs (AMD EPYC)."]}